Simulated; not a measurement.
{"series": "A free film of a compound in the phase monoclinic (P2₁/c) with (-111) faces, 6 layers of cations thick, at its crystal's own lattice, with 2 × (H2O taken up) on each face of the cell, doped with 1 × (2 Gd for the host's cation and 1 O vacancy) in the cell", "what_changes": "the compound", "about": "These values are gathered from the members' own records, and the series may have further members that aren't given here. A pair of members is compared in the methods that have both. The methods disagree on it if two put it in opposite orders, each by more than any stated margin, and it's otherwise too close to tell if one is within that margin. Signs are counted likewise. A percentage is null where the mean size is within the margin. Agreement between methods doesn't show that they're right.", "quantities": [{"quantity": "the segregation energy from the middle to the top layer, in eV for each atom of the first-named dopant", "methods_and_checks": ["Single points, in VASP unless another code is named, on r²SCAN+rVV10 structures that the learned potential PET-MAD searched, at 0 K with static nuclei. One-shot HSE06 is HSE06's energy and levels on r²SCAN+rVV10's orbitals, without self-consistency. Each member is in the lowest form that was found to keep its phase and its dopants' depth, and their sites in those needn't be alike. r²SCAN+rVV10's segregation energies, against 4 estimated from annealed surfaces (Y in ZrO2 and Al2O3, Ca in MgO and Mg in Al2O3): 143% off on average (our mark is 50%), and 3 are too large in size; 4 of 4 have the right sign. This missed our marks. Their trends across dopants, and the solution energies, are unchecked. A search with twice the effort, from another seed, found a lower form, by over 0.05 eV a cell, in 3 of 35 of the dopants' depths that keep their phase. The largest gain was 1.05 eV a cell, or 70% of their mean solution energy."], "members": [{"member": "HfO2", "r²SCAN+rVV10": -1.027, "r²SCAN": -1.008, "PBEsol": -0.931, "LDA": -0.946, "one-shot HSE06": -0.986}, {"member": "ZrO2", "r²SCAN+rVV10": -0.905, "r²SCAN": -0.896, "PBEsol": -0.839, "LDA": -0.853, "one-shot HSE06": -0.898}, {"member": "Hf0.5Zr0.5O2", "r²SCAN+rVV10": -0.953, "r²SCAN": -0.934, "PBEsol": -0.867, "LDA": -0.884, "one-shot HSE06": -0.922}], "agreement": {"margin": 0.03, "all methods": {"on_each_member's_sign": {"agree": 3, "disagree": 0}, "on_each_pair's_order": {"agree": 2, "disagree": 0, "too_close_to_tell": 1}}, "r²SCAN against r²SCAN+rVV10": {"on_each_member's_sign": {"agree": 3, "disagree": 0}, "on_each_pair's_order": {"agree": 3, "disagree": 0}, "mean_difference": 0.0157, "mean_absolute_difference_as_percent_of_the_mean_size": 1.6, "mean_absolute_difference_in_changes_between_members_as_percent_of_their_mean_size": 8.2}, "PBEsol against r²SCAN+rVV10": {"on_each_member's_sign": {"agree": 3, "disagree": 0}, "on_each_pair's_order": {"agree": 2, "disagree": 0, "too_close_to_tell": 1}, "mean_difference": 0.0827, "mean_absolute_difference_as_percent_of_the_mean_size": 8.6, "mean_absolute_difference_in_changes_between_members_as_percent_of_their_mean_size": 24.6}, "LDA against r²SCAN+rVV10": {"on_each_member's_sign": {"agree": 3, "disagree": 0}, "on_each_pair's_order": {"agree": 3, "disagree": 0}, "mean_difference": 0.0673, "mean_absolute_difference_as_percent_of_the_mean_size": 7.0, "mean_absolute_difference_in_changes_between_members_as_percent_of_their_mean_size": 23.8}, "one-shot HSE06 against r²SCAN+rVV10": {"on_each_member's_sign": {"agree": 3, "disagree": 0}, "on_each_pair's_order": {"agree": 2, "disagree": 0, "too_close_to_tell": 1}, "mean_difference": 0.0263, "mean_absolute_difference_as_percent_of_the_mean_size": 2.7, "mean_absolute_difference_in_changes_between_members_as_percent_of_their_mean_size": 27.9}}}, {"quantity": "the segregation energy from the middle to the second layer, in eV for each atom of the first-named dopant", "methods_and_checks": ["Single points, in VASP unless another code is named, on r²SCAN+rVV10 structures that the learned potential PET-MAD searched, at 0 K with static nuclei. One-shot HSE06 is HSE06's energy and levels on r²SCAN+rVV10's orbitals, without self-consistency. Each member is in the lowest form that was found to keep its phase and its dopants' depth, and their sites in those needn't be alike. r²SCAN+rVV10's segregation energies, against 4 estimated from annealed surfaces (Y in ZrO2 and Al2O3, Ca in MgO and Mg in Al2O3): 143% off on average (our mark is 50%), and 3 are too large in size; 4 of 4 have the right sign. This missed our marks. Their trends across dopants, and the solution energies, are unchecked. A search with twice the effort, from another seed, found a lower form, by over 0.05 eV a cell, in 3 of 35 of the dopants' depths that keep their phase. The largest gain was 1.05 eV a cell, or 70% of their mean solution energy."], "members": [{"member": "HfO2", "r²SCAN+rVV10": -0.273, "r²SCAN": -0.275, "PBEsol": -0.28, "LDA": -0.301, "one-shot HSE06": -0.27}, {"member": "ZrO2", "r²SCAN+rVV10": -0.244, "r²SCAN": -0.246, "PBEsol": -0.257, "LDA": -0.274, "one-shot HSE06": -0.252}, {"member": "Hf0.5Zr0.5O2", "r²SCAN+rVV10": -0.252, "r²SCAN": -0.253, "PBEsol": -0.257, "LDA": -0.277, "one-shot HSE06": -0.253}], "agreement": {"margin": 0.03, "all methods": {"on_each_member's_sign": {"agree": 3, "disagree": 0}, "on_each_pair's_order": {"agree": 0, "disagree": 0, "too_close_to_tell": 3}}, "r²SCAN against r²SCAN+rVV10": {"on_each_member's_sign": {"agree": 3, "disagree": 0}, "on_each_pair's_order": {"agree": 0, "disagree": 0, "too_close_to_tell": 3}, "mean_difference": -0.00167, "mean_absolute_difference_as_percent_of_the_mean_size": 0.7, "mean_absolute_difference_in_changes_between_members_as_percent_of_their_mean_size": null}, "PBEsol against r²SCAN+rVV10": {"on_each_member's_sign": {"agree": 3, "disagree": 0}, "on_each_pair's_order": {"agree": 0, "disagree": 0, "too_close_to_tell": 3}, "mean_difference": -0.00833, "mean_absolute_difference_as_percent_of_the_mean_size": 3.3, "mean_absolute_difference_in_changes_between_members_as_percent_of_their_mean_size": null}, "LDA against r²SCAN+rVV10": {"on_each_member's_sign": {"agree": 3, "disagree": 0}, "on_each_pair's_order": {"agree": 0, "disagree": 0, "too_close_to_tell": 3}, "mean_difference": -0.0277, "mean_absolute_difference_as_percent_of_the_mean_size": 10.8, "mean_absolute_difference_in_changes_between_members_as_percent_of_their_mean_size": null}, "one-shot HSE06 against r²SCAN+rVV10": {"on_each_member's_sign": {"agree": 3, "disagree": 0}, "on_each_pair's_order": {"agree": 0, "disagree": 0, "too_close_to_tell": 3}, "mean_difference": -0.002, "mean_absolute_difference_as_percent_of_the_mean_size": 1.6, "mean_absolute_difference_in_changes_between_members_as_percent_of_their_mean_size": null}}}, {"quantity": "the segregation energy from the second to the top layer, in eV for each atom of the first-named dopant", "methods_and_checks": ["Single points, in VASP unless another code is named, on r²SCAN+rVV10 structures that the learned potential PET-MAD searched, at 0 K with static nuclei. One-shot HSE06 is HSE06's energy and levels on r²SCAN+rVV10's orbitals, without self-consistency. Each member is in the lowest form that was found to keep its phase and its dopants' depth, and their sites in those needn't be alike. r²SCAN+rVV10's segregation energies, against 4 estimated from annealed surfaces (Y in ZrO2 and Al2O3, Ca in MgO and Mg in Al2O3): 143% off on average (our mark is 50%), and 3 are too large in size; 4 of 4 have the right sign. This missed our marks. Their trends across dopants, and the solution energies, are unchecked. A search with twice the effort, from another seed, found a lower form, by over 0.05 eV a cell, in 3 of 35 of the dopants' depths that keep their phase. The largest gain was 1.05 eV a cell, or 70% of their mean solution energy."], "members": [{"member": "HfO2", "r²SCAN+rVV10": -0.754, "r²SCAN": -0.733, "PBEsol": -0.651, "LDA": -0.645, "one-shot HSE06": -0.717}, {"member": "ZrO2", "r²SCAN+rVV10": -0.661, "r²SCAN": -0.65, "PBEsol": -0.581, "LDA": -0.579, "one-shot HSE06": -0.645}, {"member": "Hf0.5Zr0.5O2", "r²SCAN+rVV10": -0.701, "r²SCAN": -0.681, "PBEsol": -0.61, "LDA": -0.608, "one-shot HSE06": -0.67}], "agreement": {"margin": 0.03, "all methods": {"on_each_member's_sign": {"agree": 3, "disagree": 0}, "on_each_pair's_order": {"agree": 2, "disagree": 0, "too_close_to_tell": 1}}, "r²SCAN against r²SCAN+rVV10": {"on_each_member's_sign": {"agree": 3, "disagree": 0}, "on_each_pair's_order": {"agree": 3, "disagree": 0}, "mean_difference": 0.0173, "mean_absolute_difference_as_percent_of_the_mean_size": 2.5, "mean_absolute_difference_in_changes_between_members_as_percent_of_their_mean_size": 10.8}, "PBEsol against r²SCAN+rVV10": {"on_each_member's_sign": {"agree": 3, "disagree": 0}, "on_each_pair's_order": {"agree": 2, "disagree": 0, "too_close_to_tell": 1}, "mean_difference": 0.0913, "mean_absolute_difference_as_percent_of_the_mean_size": 12.9, "mean_absolute_difference_in_changes_between_members_as_percent_of_their_mean_size": 24.7}, "LDA against r²SCAN+rVV10": {"on_each_member's_sign": {"agree": 3, "disagree": 0}, "on_each_pair's_order": {"agree": 2, "disagree": 0, "too_close_to_tell": 1}, "mean_difference": 0.0947, "mean_absolute_difference_as_percent_of_the_mean_size": 13.4, "mean_absolute_difference_in_changes_between_members_as_percent_of_their_mean_size": 29.0}, "one-shot HSE06 against r²SCAN+rVV10": {"on_each_member's_sign": {"agree": 3, "disagree": 0}, "on_each_pair's_order": {"agree": 2, "disagree": 0, "too_close_to_tell": 1}, "mean_difference": 0.028, "mean_absolute_difference_as_percent_of_the_mean_size": 4.0, "mean_absolute_difference_in_changes_between_members_as_percent_of_their_mean_size": 22.6}}}, {"quantity": "the solution energy in the middle, against the dopants' and the host's own compounds, in eV for each atom of the first-named dopant", "methods_and_checks": ["Single points, in VASP unless another code is named, on r²SCAN+rVV10 structures that the learned potential PET-MAD searched, at 0 K with static nuclei. One-shot HSE06 is HSE06's energy and levels on r²SCAN+rVV10's orbitals, without self-consistency. Each member is in the lowest form that was found to keep its phase and its dopants' depth, and their sites in those needn't be alike. r²SCAN+rVV10's segregation energies, against 4 estimated from annealed surfaces (Y in ZrO2 and Al2O3, Ca in MgO and Mg in Al2O3): 143% off on average (our mark is 50%), and 3 are too large in size; 4 of 4 have the right sign. This missed our marks. Their trends across dopants, and the solution energies, are unchecked. A search with twice the effort, from another seed, found a lower form, by over 0.05 eV a cell, in 3 of 35 of the dopants' depths that keep their phase. The largest gain was 1.05 eV a cell, or 70% of their mean solution energy."], "members": [{"member": "HfO2", "r²SCAN+rVV10": 0.811, "r²SCAN": 0.83, "PBEsol": 0.752, "LDA": 0.691, "one-shot HSE06": 0.798}, {"member": "ZrO2", "r²SCAN+rVV10": 0.669, "r²SCAN": 0.693, "PBEsol": 0.618, "LDA": 0.56, "one-shot HSE06": 0.676}, {"member": "Hf0.5Zr0.5O2", "r²SCAN+rVV10": 0.728, "r²SCAN": 0.753, "PBEsol": 0.667, "LDA": 0.6, "one-shot HSE06": 0.729}], "agreement": {"margin": 0.03, "all methods": {"on_each_member's_sign": {"agree": 3, "disagree": 0}, "on_each_pair's_order": {"agree": 3, "disagree": 0}}, "r²SCAN against r²SCAN+rVV10": {"on_each_member's_sign": {"agree": 3, "disagree": 0}, "on_each_pair's_order": {"agree": 3, "disagree": 0}, "mean_difference": 0.0227, "mean_absolute_difference_as_percent_of_the_mean_size": 3.1, "mean_absolute_difference_in_changes_between_members_as_percent_of_their_mean_size": 4.2}, "PBEsol against r²SCAN+rVV10": {"on_each_member's_sign": {"agree": 3, "disagree": 0}, "on_each_pair's_order": {"agree": 3, "disagree": 0}, "mean_difference": -0.057, "mean_absolute_difference_as_percent_of_the_mean_size": 7.7, "mean_absolute_difference_in_changes_between_members_as_percent_of_their_mean_size": 7.0}, "LDA against r²SCAN+rVV10": {"on_each_member's_sign": {"agree": 3, "disagree": 0}, "on_each_pair's_order": {"agree": 3, "disagree": 0}, "mean_difference": -0.119, "mean_absolute_difference_as_percent_of_the_mean_size": 16.2, "mean_absolute_difference_in_changes_between_members_as_percent_of_their_mean_size": 13.4}, "one-shot HSE06 against r²SCAN+rVV10": {"on_each_member's_sign": {"agree": 3, "disagree": 0}, "on_each_pair's_order": {"agree": 3, "disagree": 0}, "mean_difference": -0.00167, "mean_absolute_difference_as_percent_of_the_mean_size": 1.0, "mean_absolute_difference_in_changes_between_members_as_percent_of_their_mean_size": 14.1}}}, {"quantity": "the solution energy in the top layer, against the dopants' and the host's own compounds, in eV for each atom of the first-named dopant", "methods_and_checks": ["Single points, in VASP unless another code is named, on r²SCAN+rVV10 structures that the learned potential PET-MAD searched, at 0 K with static nuclei. One-shot HSE06 is HSE06's energy and levels on r²SCAN+rVV10's orbitals, without self-consistency. Each member is in the lowest form that was found to keep its phase and its dopants' depth, and their sites in those needn't be alike. r²SCAN+rVV10's segregation energies, against 4 estimated from annealed surfaces (Y in ZrO2 and Al2O3, Ca in MgO and Mg in Al2O3): 143% off on average (our mark is 50%), and 3 are too large in size; 4 of 4 have the right sign. This missed our marks. Their trends across dopants, and the solution energies, are unchecked. A search with twice the effort, from another seed, found a lower form, by over 0.05 eV a cell, in 3 of 35 of the dopants' depths that keep their phase. The largest gain was 1.05 eV a cell, or 70% of their mean solution energy."], "members": [{"member": "HfO2", "r²SCAN+rVV10": -0.215, "r²SCAN": -0.179, "PBEsol": -0.179, "LDA": -0.255, "one-shot HSE06": -0.188}, {"member": "ZrO2", "r²SCAN+rVV10": -0.236, "r²SCAN": -0.204, "PBEsol": -0.221, "LDA": -0.293, "one-shot HSE06": -0.221}, {"member": "Hf0.5Zr0.5O2", "r²SCAN+rVV10": -0.225, "r²SCAN": -0.181, "PBEsol": -0.199, "LDA": -0.284, "one-shot HSE06": -0.194}], "agreement": {"margin": 0.03, "all methods": {"on_each_member's_sign": {"agree": 3, "disagree": 0}, "on_each_pair's_order": {"agree": 0, "disagree": 0, "too_close_to_tell": 3}}, "r²SCAN against r²SCAN+rVV10": {"on_each_member's_sign": {"agree": 3, "disagree": 0}, "on_each_pair's_order": {"agree": 0, "disagree": 0, "too_close_to_tell": 3}, "mean_difference": 0.0373, "mean_absolute_difference_as_percent_of_the_mean_size": 16.6, "mean_absolute_difference_in_changes_between_members_as_percent_of_their_mean_size": null}, "PBEsol against r²SCAN+rVV10": {"on_each_member's_sign": {"agree": 3, "disagree": 0}, "on_each_pair's_order": {"agree": 0, "disagree": 0, "too_close_to_tell": 3}, "mean_difference": 0.0257, "mean_absolute_difference_as_percent_of_the_mean_size": 11.4, "mean_absolute_difference_in_changes_between_members_as_percent_of_their_mean_size": null}, "LDA against r²SCAN+rVV10": {"on_each_member's_sign": {"agree": 3, "disagree": 0}, "on_each_pair's_order": {"agree": 0, "disagree": 0, "too_close_to_tell": 3}, "mean_difference": -0.052, "mean_absolute_difference_as_percent_of_the_mean_size": 23.1, "mean_absolute_difference_in_changes_between_members_as_percent_of_their_mean_size": null}, "one-shot HSE06 against r²SCAN+rVV10": {"on_each_member's_sign": {"agree": 3, "disagree": 0}, "on_each_pair's_order": {"agree": 0, "disagree": 0, "too_close_to_tell": 3}, "mean_difference": 0.0243, "mean_absolute_difference_as_percent_of_the_mean_size": 10.8, "mean_absolute_difference_in_changes_between_members_as_percent_of_their_mean_size": null}}}, {"quantity": "the change in the top's vacuum level over the bottom's, with the dopants in the top layer, in eV", "methods_and_checks": ["Single points, in VASP unless another code is named, on r²SCAN+rVV10 structures that the learned potential PET-MAD searched, at 0 K with static nuclei. One-shot HSE06 is HSE06's energy and levels on r²SCAN+rVV10's orbitals, without self-consistency. Each member is in the lowest form that was found to keep its phase and its dopants' depth, and their sites in those needn't be alike. It hasn't been checked against measurements. A search with twice the effort, from another seed, found a lower form, by over 0.05 eV a cell, in 3 of 35 of the dopants' depths that keep their phase. The largest gain was 1.05 eV a cell, or 70% of their mean solution energy. With hydrogen on the faces, the levels depend on which of several nearly tied arrangements is lowest. In 33 of our first 94 watered films with several forms, those within 0.1 eV of each other differed by over 0.5 eV in the vacuum's step, and by up to 1.9 eV, or 30% of an ionisation energy. A doped film often has several nearly tied forms, and which is lowest can change the vacuum's step by 1 eV, or as much as its whole size."], "members": [{"member": "HfO2", "r²SCAN+rVV10": -1.48, "r²SCAN": -1.49, "PBEsol": -1.43, "LDA": -1.44}, {"member": "ZrO2", "r²SCAN+rVV10": -1.47, "r²SCAN": -1.48, "PBEsol": -1.43, "LDA": -1.43}, {"member": "Hf0.5Zr0.5O2", "r²SCAN+rVV10": -1.51, "r²SCAN": -1.52, "PBEsol": -1.47, "LDA": -1.47}], "agreement": {"margin": 0.05, "all methods": {"on_each_member's_sign": {"agree": 3, "disagree": 0}, "on_each_pair's_order": {"agree": 0, "disagree": 0, "too_close_to_tell": 3}}, "r²SCAN against r²SCAN+rVV10": {"on_each_member's_sign": {"agree": 3, "disagree": 0}, "on_each_pair's_order": {"agree": 0, "disagree": 0, "too_close_to_tell": 3}, "mean_difference": -0.01, "mean_absolute_difference_as_percent_of_the_mean_size": 0.7, "mean_absolute_difference_in_changes_between_members_as_percent_of_their_mean_size": null}, "PBEsol against r²SCAN+rVV10": {"on_each_member's_sign": {"agree": 3, "disagree": 0}, "on_each_pair's_order": {"agree": 0, "disagree": 0, "too_close_to_tell": 3}, "mean_difference": 0.0433, "mean_absolute_difference_as_percent_of_the_mean_size": 2.9, "mean_absolute_difference_in_changes_between_members_as_percent_of_their_mean_size": null}, "LDA against r²SCAN+rVV10": {"on_each_member's_sign": {"agree": 3, "disagree": 0}, "on_each_pair's_order": {"agree": 0, "disagree": 0, "too_close_to_tell": 3}, "mean_difference": 0.04, "mean_absolute_difference_as_percent_of_the_mean_size": 2.7, "mean_absolute_difference_in_changes_between_members_as_percent_of_their_mean_size": null}}}]}